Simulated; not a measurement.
{"material": "amorphous Sc₀.₅Si₀.₅O₁.₀₇N₀.₄₆ on 4H-SiC", "family": "amorphous insulators on GaN and silicon carbide", "design": {"channel": "4H-SiC", "host": "Sc", "guest": "Si", "share": 0.5, "nitrogen": 0.3}, "what": "one periodic stack of amorphous Sc₀.₅Si₀.₅O₁.₀₇N₀.₄₆ and 4H-SiC(0001), with two interfaces", "formula": "Sc22C120H24N24O53Si142", "method": "Quenched from the melt with the learned potential PET-MAD, and partly relaxed in r²SCAN with the channel's inner planes held. The barriers use this stack's line-up, HSE06 edges for the channel, and dielectric-dependent PBE0 edges for the vibrating glass. The channel is two mirrored halves, whose backs are capped with hydrogen and face each other across a gap.", "check_against_measurements": {"summary": "Barriers for holes were compared with 18 photoemission values from three groups, mostly of simple oxides on GaN. A change of insulator within one group's values was 0.63 eV off, against 1.03 eV for predicting no change, but among the metal oxides alone it was hardly better than predicting no change. Barriers for electrons failed the same check (1.6 eV off, no better than no change), and oxynitrides, the interface's own dipole and the other properties are unchecked.", "properties": {"barrier for holes": {"bar": "missed, with an error in a change of 0.63 eV, where 0.5 was allowed and predicting no change gives 1.03", "least_change_taken_as_resolved": "0.65 eV"}}, "failed": {"barrier for electrons": "an error in a change of 1.63 eV, against a bar of 0.50 and 1.60 for predicting no change"}}, "known_limit": "Against 12 measured cases on GaN and SiC, ten of this method's conduction edges were within about 0.8 eV, as often high as low. MgO's was about 3 eV too low, and that of an oxide of Al and Ti 1.5 eV too high. So a change in the barrier for electrons between insulators was no better than predicting none.", "caveats": ["By our own rule, a cell is partly crystallised if its cations' strongest Bragg peak is over half a perfect crystal's. Glassy ones have 0.15 to 0.4 of it, and some lie between.", "The hybrid's gaps of these glasses can miss those of real films by about 2 eV either way. Silica's is 9.9 eV against a measured 8.9 (Afanas'ev and Stesmans, 2000), and MgO's barriers on GaN are 2.3 eV for holes and 0.1 for electrons, against a measured 1.2 and 2.8 (Supardan and colleagues, 2019)."], "against_photoemission": "This very pair wasn't compared. In the check's SiO₂ on 4H-SiC, the insulator's conduction edge over the channel's valence edge is 0.13 eV above one group's measured value, and the barrier for holes is 0.88 eV above one group's measured value. Nitrogen moves the valence edge, and this design may miss by another amount.", "quench_ps": 13.8, "partly_crystallised": false, "strongest_bragg_peak_of_the_cations": 0.226, "barriers_ev": {"electrons": 1.729, "holes": 0.761}, "r2scan_gap_at_one_k_point_ev": 1.999, "largest_force_left_ev_angstrom": 0.039, "structure_from_learned_potential": {"lattice_angstrom": [[9.228, 5.328, 0.0], [-9.228, 5.328, 0.0], [0.0, 0.0, 45.479]], "sites_fractional": [["Si", 0.0058, 0.504, 0.6032], ["Si", 0.1706, 0.8352, 0.5993], ["Si", 0.9974, 0.995, 0.6009], ["Si", 0.1644, 0.3342, 0.6025], ["Si", 0.3369, 0.6716, 0.6044], ["Si", 0.3333, 0.1752, 0.6073], ["Si", 0.5031, 0.5026, 0.6042], ["Si", 0.6664, 0.8355, 0.602], ["Si", 0.5015, 0.0062, 0.6019], ["Si", 0.673, 0.3368, 0.6041], ["Si", 0.8353, 0.6715, 0.603], ["Si", 0.8383, 0.1679, 0.602], ["C", 0.1715, 0.6682, 0.5879], ["C", 0.3347, 0.0083, 0.5894], ["C", 0.1659, 0.166, 0.5896], ["C", 0.3363, 0.5028, 0.5904], ["C", 0.5015, 0.8366, 0.5893], ["C", 0.5029, 0.3355, 0.5912], ["C", 0.6677, 0.6688, 0.5891], ["C", 0.8332, 0.9994, 0.5882], ["C", 0.6712, 0.1708, 0.5891], ["C", 0.8366, 0.5048, 0.5899], ["C", 0.001, 0.8322, 0.5879], ["C", 0.0005, 0.3362, 0.588], ["Si", 0.1677, 0.6661, 0.5469], ["Si", 0.3337, 0.0027, 0.5475], ["Si", 0.167, 0.1664, 0.5477], ["Si", 0.3339, 0.5007, 0.548], ["Si", 0.4999, 0.8334, 0.5474], ["Si", 0.5, 0.3331, 0.5484], ["Si", 0.6664, 0.6665, 0.5473], ["Si", 0.8331, 0.0, 0.5468], ["Si", 0.6677, 0.168, 0.5474], ["Si", 0.8337, 0.5008, 0.5477], ["Si", 0.9997, 0.8327, 0.5465], ["Si", 0.0, 0.334, 0.5471], ["C", 0.1667, 0.5, 0.5335], ["C", 0.3333, 0.8333, 0.5335], ["C", 0.1667, 1.0, 0.5335], ["C", 0.3333, 0.3333, 0.5335], ["C", 0.5, 0.6667, 0.5335], ["C", 0.5, 0.1667, 0.5335], ["C", 0.6667, 0.5, 0.5335], ["C", 0.8333, 0.8333, 0.5335], ["C", 0.6667, 1.0, 0.5335], ["C", 0.8333, 0.3333, 0.5335], ["C", 0.0, 0.6667, 0.5335], ["C", 0.0, 0.1667, 0.5335], ["Si", 0.1667, 0.5, 0.4918], ["Si", 0.3333, 0.8333, 0.4918], ["Si", 0.1667, 1.0, 0.4918], ["Si", 0.3333, 0.3333, 0.4918], ["Si", 0.5, 0.6667, 0.4918], ["Si", 0.5, 0.1667, 0.4918], ["Si", 0.6667, 0.5, 0.4918], ["Si", 0.8333, 0.8333, 0.4918], ["Si", 0.6667, 1.0, 0.4918], ["Si", 0.8333, 0.3333, 0.4918], ["Si", 0.0, 0.6667, 0.4918], ["Si", 0.0, 0.1667, 0.4918], ["C", 0.1667, 0.6667, 0.478], ["C", 0.3333, 0.0, 0.478], ["C", 0.1667, 0.1667, 0.478], ["C", 0.3333, 0.5, 0.478], ["C", 0.5, 0.8333, 0.478], ["C", 0.5, 0.3333, 0.478], ["C", 0.6667, 0.6667, 0.478], ["C", 0.8333, 0.0, 0.478], ["C", 0.6667, 0.1667, 0.478], ["C", 0.8333, 0.5, 0.478], ["C", 0.0, 0.8333, 0.478], ["C", 0.0, 0.3333, 0.478], ["Si", 0.1667, 0.6667, 0.4365], ["Si", 0.3333, 0.0, 0.4365], ["Si", 0.1667, 0.1667, 0.4365], ["Si", 0.3333, 0.5, 0.4365], ["Si", 0.5, 0.8333, 0.4365], ["Si", 0.5, 0.3333, 0.4365], ["Si", 0.6667, 0.6667, 0.4365], ["Si", 0.8333, 0.0, 0.4365], ["Si", 0.6667, 0.1667, 0.4365], ["Si", 0.8333, 0.5, 0.4365], ["Si", 0.0, 0.8333, 0.4365], ["Si", 0.0, 0.3333, 0.4365], ["C", 1.0, 0.5, 0.4228], ["C", 0.1667, 0.8333, 0.4228], ["C", 0.0, 0.0, 0.4228], ["C", 0.1667, 0.3333, 0.4228], ["C", 0.3333, 0.6667, 0.4228], ["C", 0.3333, 0.1667, 0.4228], ["C", 0.5, 0.5, 0.4228], ["C", 0.6667, 0.8333, 0.4228], ["C", 0.5, 1.0, 0.4228], ["C", 0.6667, 0.3333, 0.4228], ["C", 0.8333, 0.6667, 0.4228], ["C", 0.8333, 0.1667, 0.4228], ["Si", 1.0, 0.5, 0.3811], ["Si", 0.1667, 0.8333, 0.3811], ["Si", 0.0, 0.0, 0.3811], ["Si", 0.1667, 0.3333, 0.3811], ["Si", 0.3333, 0.6667, 0.3811], ["Si", 0.3333, 0.1667, 0.3811], ["Si", 0.5, 0.5, 0.3811], ["Si", 0.6667, 0.8333, 0.3811], ["Si", 0.5, 1.0, 0.3811], ["Si", 0.6667, 0.3333, 0.3811], ["Si", 0.8333, 0.6667, 0.3811], ["Si", 0.8333, 0.1667, 0.3811], ["C", 0.1667, 0.6667, 0.3672], ["C", 0.3333, 0.0, 0.3672], ["C", 0.1667, 0.1667, 0.3672], ["C", 0.3333, 0.5, 0.3672], ["C", 0.5, 0.8333, 0.3672], ["C", 0.5, 0.3333, 0.3672], ["C", 0.6667, 0.6667, 0.3672], ["C", 0.8333, 0.0, 0.3672], ["C", 0.6667, 0.1667, 0.3672], ["C", 0.8333, 0.5, 0.3672], ["C", 0.0, 0.8333, 0.3672], ["C", 0.0, 0.3333, 0.3672], ["H", 0.1667, 0.6667, 0.3437], ["H", 0.3333, 0.0, 0.3437], ["H", 0.1667, 0.1667, 0.3437], ["H", 0.3333, 0.5, 0.3437], ["H", 0.5, 0.8333, 0.3437], ["H", 0.5, 0.3333, 0.3437], ["H", 0.6667, 0.6667, 0.3437], ["H", 0.8333, 0.0, 0.3437], ["H", 0.6667, 0.1667, 0.3437], ["H", 0.8333, 0.5, 0.3437], ["H", 0.0, 0.8333, 0.3437], ["H", 0.0, 0.3333, 0.3437], ["Si", 0.0029, 0.5081, 0.9976], ["Si", 0.1694, 0.8354, 0.0002], ["Si", 0.0033, 0.0014, 0.0017], ["Si", 0.1685, 0.3352, 0.0016], ["Si", 0.3323, 0.6691, 0.0013], ["Si", 0.3393, 0.1652, 0.0001], ["Si", 0.5031, 0.5026, 0.9998], ["Si", 0.663, 0.8334, 1.0], ["Si", 0.5033, 0.0012, 0.0007], ["Si", 0.6723, 0.3353, 0.9995], ["Si", 0.8302, 0.6706, 0.002], ["Si", 0.8413, 0.1697, 0.9983], ["C", 0.1663, 0.6674, 0.0141], ["C", 0.3372, 0.0007, 0.015], ["C", 0.1714, 0.1681, 0.0142], ["C", 0.3357, 0.5021, 0.0132], ["C", 0.5007, 0.8349, 0.0146], ["C", 0.5036, 0.3355, 0.0128], ["C", 0.6648, 0.6696, 0.015], ["C", 0.8336, 0.0007, 0.013], ["C", 0.6725, 0.1677, 0.0126], ["C", 0.8358, 0.5045, 0.0133], ["C", 0.0008, 0.8341, 0.0139], ["C", 0.0008, 0.3381, 0.0129], ["Si", 0.1662, 0.6665, 0.0554], ["Si", 0.3341, 1.0, 0.0558], ["Si", 0.1679, 0.1668, 0.0557], ["Si", 0.3339, 0.5003, 0.0554], ["Si", 0.5001, 0.8338, 0.0558], ["Si", 0.5006, 0.3337, 0.055], ["Si", 0.666, 0.6672, 0.056], ["Si", 0.8329, 0.0003, 0.0552], ["Si", 0.668, 0.1668, 0.055], ["Si", 0.834, 0.5007, 0.0552], ["Si", 0.0003, 0.8335, 0.0557], ["Si", 0.9994, 0.3344, 0.055], ["C", 0.1667, 0.5, 0.0691], ["C", 0.3333, 0.8333, 0.0691], ["C", 0.1667, 1.0, 0.0691], ["C", 0.3333, 0.3333, 0.0691], ["C", 0.5, 0.6667, 0.0691], ["C", 0.5, 0.1667, 0.0691], ["C", 0.6667, 0.5, 0.0691], ["C", 0.8333, 0.8333, 0.0691], ["C", 0.6667, 1.0, 0.0691], ["C", 0.8333, 0.3333, 0.0691], ["C", 0.0, 0.6667, 0.0691], ["C", 0.0, 0.1667, 0.0691], ["Si", 0.1667, 0.5, 0.1107], ["Si", 0.3333, 0.8333, 0.1107], ["Si", 0.1667, 1.0, 0.1107], ["Si", 0.3333, 0.3333, 0.1107], ["Si", 0.5, 0.6667, 0.1107], ["Si", 0.5, 0.1667, 0.1107], ["Si", 0.6667, 0.5, 0.1107], ["Si", 0.8333, 0.8333, 0.1107], ["Si", 0.6667, 1.0, 0.1107], ["Si", 0.8333, 0.3333, 0.1107], ["Si", 0.0, 0.6667, 0.1107], ["Si", 0.0, 0.1667, 0.1107], ["C", 0.1667, 0.6667, 0.1246], ["C", 0.3333, 0.0, 0.1246], ["C", 0.1667, 0.1667, 0.1246], ["C", 0.3333, 0.5, 0.1246], ["C", 0.5, 0.8333, 0.1246], ["C", 0.5, 0.3333, 0.1246], ["C", 0.6667, 0.6667, 0.1246], ["C", 0.8333, 0.0, 0.1246], ["C", 0.6667, 0.1667, 0.1246], ["C", 0.8333, 0.5, 0.1246], ["C", 0.0, 0.8333, 0.1246], ["C", 0.0, 0.3333, 0.1246], ["Si", 0.1667, 0.6667, 0.1661], ["Si", 0.3333, 0.0, 0.1661], ["Si", 0.1667, 0.1667, 0.1661], ["Si", 0.3333, 0.5, 0.1661], ["Si", 0.5, 0.8333, 0.1661], ["Si", 0.5, 0.3333, 0.1661], ["Si", 0.6667, 0.6667, 0.1661], ["Si", 0.8333, 0.0, 0.1661], ["Si", 0.6667, 0.1667, 0.1661], ["Si", 0.8333, 0.5, 0.1661], ["Si", 0.0, 0.8333, 0.1661], ["Si", 0.0, 0.3333, 0.1661], ["C", 1.0, 0.5, 0.1798], ["C", 0.1667, 0.8333, 0.1798], ["C", 0.0, 0.0, 0.1798], ["C", 0.1667, 0.3333, 0.1798], ["C", 0.3333, 0.6667, 0.1798], ["C", 0.3333, 0.1667, 0.1798], ["C", 0.5, 0.5, 0.1798], ["C", 0.6667, 0.8333, 0.1798], ["C", 0.5, 1.0, 0.1798], ["C", 0.6667, 0.3333, 0.1798], ["C", 0.8333, 0.6667, 0.1798], ["C", 0.8333, 0.1667, 0.1798], ["Si", 1.0, 0.5, 0.2215], ["Si", 0.1667, 0.8333, 0.2215], ["Si", 0.0, 0.0, 0.2215], ["Si", 0.1667, 0.3333, 0.2215], ["Si", 0.3333, 0.6667, 0.2215], ["Si", 0.3333, 0.1667, 0.2215], ["Si", 0.5, 0.5, 0.2215], ["Si", 0.6667, 0.8333, 0.2215], ["Si", 0.5, 1.0, 0.2215], ["Si", 0.6667, 0.3333, 0.2215], ["Si", 0.8333, 0.6667, 0.2215], ["Si", 0.8333, 0.1667, 0.2215], ["C", 0.1667, 0.6667, 0.2353], ["C", 0.3333, 0.0, 0.2353], ["C", 0.1667, 0.1667, 0.2353], ["C", 0.3333, 0.5, 0.2353], ["C", 0.5, 0.8333, 0.2353], ["C", 0.5, 0.3333, 0.2353], ["C", 0.6667, 0.6667, 0.2353], ["C", 0.8333, 0.0, 0.2353], ["C", 0.6667, 0.1667, 0.2353], ["C", 0.8333, 0.5, 0.2353], ["C", 0.0, 0.8333, 0.2353], ["C", 0.0, 0.3333, 0.2353], ["H", 0.1667, 0.6667, 0.2588], ["H", 0.3333, 0.0, 0.2588], ["H", 0.1667, 0.1667, 0.2588], ["H", 0.3333, 0.5, 0.2588], ["H", 0.5, 0.8333, 0.2588], ["H", 0.5, 0.3333, 0.2588], ["H", 0.6667, 0.6667, 0.2588], ["H", 0.8333, 0.0, 0.2588], ["H", 0.6667, 0.1667, 0.2588], ["H", 0.8333, 0.5, 0.2588], ["H", 0.0, 0.8333, 0.2588], ["H", 0.0, 0.3333, 0.2588], ["O", 0.4532, 0.6036, 0.7492], ["N", 0.0221, 0.5174, 0.6408], ["Si", 0.2198, 0.619, 0.8517], ["O", 0.5072, 0.0659, 0.7403], ["N", 0.9777, 0.2551, 0.8003], ["Si", 0.7309, 0.5003, 0.7702], ["Sc", 0.986, 0.3822, 0.7647], ["O", 0.9141, 0.1661, 0.8821], ["N", 0.3045, 0.4252, 0.6888], ["O", 0.3876, 0.9962, 0.6921], ["Si", 0.0307, 0.1737, 0.9496], ["N", 0.9107, 0.5419, 0.7751], ["O", 0.6092, 0.3361, 0.761], ["O", 0.2423, 0.9434, 0.8496], ["Si", 0.1554, 0.3935, 0.7109], ["Si", 0.0351, 0.1168, 0.8843], ["Sc", 0.1758, 0.303, 0.8189], ["Sc", 0.6733, 0.4897, 0.6696], ["O", 0.8708, 0.1695, 0.9605], ["O", 0.1495, 0.3211, 0.6375], ["N", 0.3333, 0.686, 0.6431], ["O", 0.7525, 0.0425, 0.8378], ["N", 0.6253, 0.0692, 0.8905], ["O", 0.3537, 0.1457, 0.9644], ["O", 0.9998, 0.2672, 0.6926], ["N", 0.3569, 0.3021, 0.7939], ["Sc", 0.0917, 0.9446, 0.9242], ["N", 0.1801, 0.3072, 0.7406], ["Si", 0.7637, 0.1378, 0.8662], ["N", 0.1004, 0.5106, 0.7246], ["O", 0.2419, 0.0904, 0.7508], ["N", 0.4117, 0.0686, 0.7961], ["Si", 0.1401, 0.1348, 0.7306], ["O", 0.8349, 0.957, 0.7949], ["Sc", 0.0442, 0.1508, 0.662], ["O", 0.9697, 0.9622, 0.6373], ["Si", 0.3457, 0.2802, 0.6799], ["O", 0.6921, 0.3358, 0.9643], ["O", 0.6699, 0.8319, 0.6395], ["Si", 0.0188, 0.5917, 0.7059], ["O", 0.4515, 0.7851, 0.7093], ["Sc", 0.8128, 0.7957, 0.7263], ["O", 0.7004, 0.5965, 0.7469], ["Si", 0.1046, 0.9709, 0.8462], ["Sc", 0.1755, 0.7039, 0.9254], ["Sc", 0.4089, 0.9288, 0.8809], ["N", 0.1879, 0.1265, 0.6947], ["O", 0.6861, 0.8763, 0.7378], ["N", 0.0964, 0.1568, 0.9185], ["O", 0.1135, 0.6405, 0.8272], ["Si", 0.52, 0.0246, 0.7742], ["N", 0.2937, 0.9642, 0.9141], ["O", 0.8514, 0.1644, 0.6379], ["Si", 0.009, 0.7111, 0.7611], ["Si", 0.8009, 0.8216, 0.6581], ["O", 0.8042, 0.676, 0.9657], ["O", 0.5556, 0.3087, 0.8567], ["O", 0.3384, 0.6861, 0.9652], ["Sc", 0.3151, 0.8561, 0.7272], ["O", 0.1396, 0.1615, 0.8544], ["O", 0.6974, 0.6622, 0.9152], ["O", 0.8604, 0.9468, 0.6844], ["O", 0.7008, 0.1395, 0.6903], ["Sc", 0.5304, 0.2991, 0.8138], ["Si", 0.9495, 0.9029, 0.8001], ["Sc", 0.6868, 0.1825, 0.9292], ["Si", 0.7126, 0.3695, 0.872], ["O", 0.8498, 0.4729, 0.6937], ["N", 0.498, 0.9883, 0.9614], ["N", 0.7388, 0.3652, 0.9083], ["O", 0.8121, 0.5432, 0.8627], ["O", 0.8267, 0.6912, 0.6401], ["N", 0.4408, 0.8407, 0.7692], ["Si", 0.2814, 0.119, 0.7862], ["Si", 0.1696, 0.6747, 0.6525], ["O", 0.6972, 0.3503, 0.6405], ["N", 0.511, 0.3432, 0.6979], ["N", 0.1259, 0.032, 0.8068], ["N", 0.1537, 0.7286, 0.6867], ["O", 0.0076, 0.0187, 0.9655], ["Si", 0.8203, 0.0986, 0.8048], ["Sc", 0.2841, 0.8418, 0.8114], ["O", 0.9685, 0.0225, 0.7354], ["O", 0.5014, 0.0154, 0.6371], ["O", 0.8207, 0.2497, 0.7408], ["N", 0.9405, 0.8078, 0.8318], ["Sc", 0.4472, 0.6145, 0.6704], ["N", 0.1825, 0.8514, 0.9633], ["Si", 0.6581, 0.67, 0.9486], ["O", 0.5166, 0.5119, 0.6408], ["Sc", 0.4256, 0.412, 0.7473], ["O", 0.1543, 0.3199, 0.966], ["O", 0.9809, 0.7048, 0.7258], ["O", 0.4191, 0.7927, 0.9158], ["Sc", 0.8518, 0.728, 0.8819], ["O", 0.2303, 0.4799, 0.8422], ["Sc", 0.8634, 0.3256, 0.6629], ["Si", 0.3392, 0.9944, 0.9498], ["O", 0.0054, 0.5296, 0.9615], ["O", 0.9327, 0.8074, 0.7704], ["O", 0.6809, 0.0971, 0.7884], ["Sc", 0.8323, 0.5208, 0.9376], ["O", 0.7931, 0.2958, 0.8535], ["N", 0.0073, 0.9423, 0.8817], ["O", 0.369, 0.7799, 0.8454], ["O", 0.1697, 0.8209, 0.6355], ["Sc", 0.6343, 0.252, 0.7206], ["Sc", 0.9067, 0.5993, 0.8236], ["Sc", 0.23, 0.9802, 0.6685], ["O", 0.6966, 0.689, 0.6846], ["Sc", 0.829, 0.0952, 0.7192], ["O", 0.178, 0.7974, 0.768], ["Sc", 0.5338, 0.9592, 0.6742], ["Si", 0.5107, 0.7726, 0.7441], ["N", 0.6337, 0.8114, 0.9609], ["Si", 0.4827, 0.8219, 0.9484], ["O", 0.1732, 0.6298, 0.8854], ["O", 0.5241, 0.5223, 0.9636], ["O", 0.6943, 0.5067, 0.8052], ["O", 0.9819, 0.7119, 0.9153], ["N", 0.3183, 0.1817, 0.6456]]}, "structure_after_r2scan": {"lattice_angstrom": [[9.228, 5.328, 0.0], [-9.228, 5.328, 0.0], [0.0, 0.0, 45.479]], "sites_fractional": [["Si", 0.0025, 0.5006, 0.6029], ["Si", 0.1677, 0.8319, 0.5993], ["Si", 0.9954, 0.9926, 0.6007], ["Si", 0.1617, 0.3309, 0.6024], ["Si", 0.3341, 0.6692, 0.6044], ["Si", 0.3308, 0.1715, 0.6071], ["Si", 0.5004, 0.5001, 0.6042], ["Si", 0.6642, 0.8331, 0.6017], ["Si", 0.4995, 0.0036, 0.6017], ["Si", 0.6702, 0.3344, 0.6038], ["Si", 0.8325, 0.6691, 0.6027], ["Si", 0.8357, 0.1654, 0.6016], ["C", 0.1687, 0.6658, 0.5877], ["C", 0.3322, 0.0047, 0.5893], ["C", 0.1641, 0.1637, 0.5894], ["C", 0.3336, 0.5004, 0.5904], ["C", 0.4994, 0.8344, 0.5892], ["C", 0.5006, 0.3333, 0.591], ["C", 0.6652, 0.6666, 0.5889], ["C", 0.8313, 0.9972, 0.588], ["C", 0.6689, 0.1686, 0.5889], ["C", 0.834, 0.5025, 0.5897], ["C", 0.9992, 0.8302, 0.5877], ["C", 0.9985, 0.3337, 0.5878], ["Si", 0.1673, 0.6657, 0.5469], ["Si", 0.3332, 0.0021, 0.5476], ["Si", 0.1666, 0.1658, 0.5477], ["Si", 0.3335, 0.5004, 0.5481], ["Si", 0.4996, 0.8329, 0.5474], ["Si", 0.4996, 0.3328, 0.5484], ["Si", 0.666, 0.6661, 0.5473], ["Si", 0.8328, 0.9997, 0.5468], ["Si", 0.6674, 0.1676, 0.5474], ["Si", 0.8334, 0.5006, 0.5477], ["Si", 0.9995, 0.8324, 0.5466], ["Si", 0.9996, 0.3336, 0.5471], ["C", 0.1667, 0.5, 0.5335], ["C", 0.3333, 0.8333, 0.5335], ["C", 0.1667, 1.0, 0.5335], ["C", 0.3333, 0.3333, 0.5335], ["C", 0.5, 0.6667, 0.5335], ["C", 0.5, 0.1667, 0.5335], ["C", 0.6667, 0.5, 0.5335], ["C", 0.8333, 0.8333, 0.5335], ["C", 0.6667, 1.0, 0.5335], ["C", 0.8333, 0.3333, 0.5335], ["C", 0.0, 0.6667, 0.5335], ["C", 0.0, 0.1667, 0.5335], ["Si", 0.1667, 0.5, 0.4918], ["Si", 0.3333, 0.8333, 0.4918], ["Si", 0.1667, 1.0, 0.4918], ["Si", 0.3333, 0.3333, 0.4918], ["Si", 0.5, 0.6667, 0.4918], ["Si", 0.5, 0.1667, 0.4918], ["Si", 0.6667, 0.5, 0.4918], ["Si", 0.8333, 0.8333, 0.4918], ["Si", 0.6667, 1.0, 0.4918], ["Si", 0.8333, 0.3333, 0.4918], ["Si", 0.0, 0.6667, 0.4918], ["Si", 0.0, 0.1667, 0.4918], ["C", 0.1667, 0.6667, 0.478], ["C", 0.3333, 0.0, 0.478], ["C", 0.1667, 0.1667, 0.478], ["C", 0.3333, 0.5, 0.478], ["C", 0.5, 0.8333, 0.478], ["C", 0.5, 0.3333, 0.478], ["C", 0.6667, 0.6667, 0.478], ["C", 0.8333, 0.0, 0.478], ["C", 0.6667, 0.1667, 0.478], ["C", 0.8333, 0.5, 0.478], ["C", 0.0, 0.8333, 0.478], ["C", 0.0, 0.3333, 0.478], ["Si", 0.1667, 0.6667, 0.4365], ["Si", 0.3333, 0.0, 0.4365], ["Si", 0.1667, 0.1667, 0.4365], ["Si", 0.3333, 0.5, 0.4365], ["Si", 0.5, 0.8333, 0.4365], ["Si", 0.5, 0.3333, 0.4365], ["Si", 0.6667, 0.6667, 0.4365], ["Si", 0.8333, 0.0, 0.4365], ["Si", 0.6667, 0.1667, 0.4365], ["Si", 0.8333, 0.5, 0.4365], ["Si", 0.0, 0.8333, 0.4365], ["Si", 0.0, 0.3333, 0.4365], ["C", 1.0, 0.5, 0.4228], ["C", 0.1667, 0.8333, 0.4228], ["C", 0.0, 0.0, 0.4228], ["C", 0.1667, 0.3333, 0.4228], ["C", 0.3333, 0.6667, 0.4228], ["C", 0.3333, 0.1667, 0.4228], ["C", 0.5, 0.5, 0.4228], ["C", 0.6667, 0.8333, 0.4228], ["C", 0.5, 1.0, 0.4228], ["C", 0.6667, 0.3333, 0.4228], ["C", 0.8333, 0.6667, 0.4228], ["C", 0.8333, 0.1667, 0.4228], ["Si", 1.0, 0.5, 0.3811], ["Si", 0.1667, 0.8333, 0.3811], ["Si", 0.0, 0.0, 0.3811], ["Si", 0.1667, 0.3333, 0.3811], ["Si", 0.3333, 0.6667, 0.3811], ["Si", 0.3333, 0.1667, 0.3811], ["Si", 0.5, 0.5, 0.3811], ["Si", 0.6667, 0.8333, 0.3811], ["Si", 0.5, 1.0, 0.3811], ["Si", 0.6667, 0.3333, 0.3811], ["Si", 0.8333, 0.6667, 0.3811], ["Si", 0.8333, 0.1667, 0.3811], ["C", 0.1667, 0.6667, 0.3672], ["C", 0.3333, 0.0, 0.3672], ["C", 0.1667, 0.1667, 0.3672], ["C", 0.3333, 0.5, 0.3672], ["C", 0.5, 0.8333, 0.3672], ["C", 0.5, 0.3333, 0.3672], ["C", 0.6667, 0.6667, 0.3672], ["C", 0.8333, 0.0, 0.3672], ["C", 0.6667, 0.1667, 0.3672], ["C", 0.8333, 0.5, 0.3672], ["C", 0.0, 0.8333, 0.3672], ["C", 0.0, 0.3333, 0.3672], ["H", 0.1667, 0.6667, 0.3437], ["H", 0.3333, 0.0, 0.3437], ["H", 0.1667, 0.1667, 0.3437], ["H", 0.3333, 0.5, 0.3437], ["H", 0.5, 0.8333, 0.3437], ["H", 0.5, 0.3333, 0.3437], ["H", 0.6667, 0.6667, 0.3437], ["H", 0.8333, 0.0, 0.3437], ["H", 0.6667, 0.1667, 0.3437], ["H", 0.8333, 0.5, 0.3437], ["H", 0.0, 0.8333, 0.3437], ["H", 0.0, 0.3333, 0.3437], ["Si", 0.0012, 0.5056, 0.9973], ["Si", 0.1666, 0.8326, 0.9998], ["Si", 0.0012, 0.9988, 0.0016], ["Si", 0.1665, 0.3318, 0.001], ["Si", 0.3301, 0.6659, 0.0013], ["Si", 0.3367, 0.1626, 0.9999], ["Si", 0.5011, 0.4996, 0.9997], ["Si", 0.661, 0.8308, 0.9997], ["Si", 0.5005, 0.9985, 0.0003], ["Si", 0.67, 0.3324, 0.9991], ["Si", 0.8283, 0.6683, 0.0017], ["Si", 0.8396, 0.1674, 0.9982], ["C", 0.1647, 0.6653, 0.014], ["C", 0.3349, 0.9985, 0.0148], ["C", 0.1697, 0.1657, 0.0141], ["C", 0.3336, 0.4991, 0.0131], ["C", 0.4988, 0.8327, 0.0144], ["C", 0.5015, 0.3327, 0.0127], ["C", 0.6633, 0.6672, 0.0149], ["C", 0.8318, 0.9984, 0.013], ["C", 0.6704, 0.1651, 0.0124], ["C", 0.8338, 0.5021, 0.013], ["C", 0.9987, 0.8319, 0.0139], ["C", 0.9998, 0.3361, 0.0127], ["Si", 0.1658, 0.6661, 0.0552], ["Si", 0.3337, 0.9995, 0.0556], ["Si", 0.1678, 0.1664, 0.0555], ["Si", 0.3334, 0.4997, 0.0552], ["Si", 0.4999, 0.8335, 0.0557], ["Si", 0.5002, 0.3332, 0.0548], ["Si", 0.6658, 0.6669, 0.0558], ["Si", 0.8324, 0.9996, 0.0551], ["Si", 0.6677, 0.1662, 0.0548], ["Si", 0.8338, 0.5004, 0.0549], ["Si", 0.9999, 0.833, 0.0555], ["Si", 0.9993, 0.3342, 0.0548], ["C", 0.1667, 0.5, 0.0691], ["C", 0.3333, 0.8333, 0.0691], ["C", 0.1667, 1.0, 0.0691], ["C", 0.3333, 0.3333, 0.0691], ["C", 0.5, 0.6667, 0.0691], ["C", 0.5, 0.1667, 0.0691], ["C", 0.6667, 0.5, 0.0691], ["C", 0.8333, 0.8333, 0.0691], ["C", 0.6667, 1.0, 0.0691], ["C", 0.8333, 0.3333, 0.0691], ["C", 0.0, 0.6667, 0.0691], ["C", 0.0, 0.1667, 0.0691], ["Si", 0.1667, 0.5, 0.1107], ["Si", 0.3333, 0.8333, 0.1107], ["Si", 0.1667, 1.0, 0.1107], ["Si", 0.3333, 0.3333, 0.1107], ["Si", 0.5, 0.6667, 0.1107], ["Si", 0.5, 0.1667, 0.1107], ["Si", 0.6667, 0.5, 0.1107], ["Si", 0.8333, 0.8333, 0.1107], ["Si", 0.6667, 1.0, 0.1107], ["Si", 0.8333, 0.3333, 0.1107], ["Si", 0.0, 0.6667, 0.1107], ["Si", 0.0, 0.1667, 0.1107], ["C", 0.1667, 0.6667, 0.1246], ["C", 0.3333, 0.0, 0.1246], ["C", 0.1667, 0.1667, 0.1246], ["C", 0.3333, 0.5, 0.1246], ["C", 0.5, 0.8333, 0.1246], ["C", 0.5, 0.3333, 0.1246], ["C", 0.6667, 0.6667, 0.1246], ["C", 0.8333, 0.0, 0.1246], ["C", 0.6667, 0.1667, 0.1246], ["C", 0.8333, 0.5, 0.1246], ["C", 0.0, 0.8333, 0.1246], ["C", 0.0, 0.3333, 0.1246], ["Si", 0.1667, 0.6667, 0.1661], ["Si", 0.3333, 0.0, 0.1661], ["Si", 0.1667, 0.1667, 0.1661], ["Si", 0.3333, 0.5, 0.1661], ["Si", 0.5, 0.8333, 0.1661], ["Si", 0.5, 0.3333, 0.1661], ["Si", 0.6667, 0.6667, 0.1661], ["Si", 0.8333, 0.0, 0.1661], ["Si", 0.6667, 0.1667, 0.1661], ["Si", 0.8333, 0.5, 0.1661], ["Si", 0.0, 0.8333, 0.1661], ["Si", 0.0, 0.3333, 0.1661], ["C", 1.0, 0.5, 0.1798], ["C", 0.1667, 0.8333, 0.1798], ["C", 0.0, 0.0, 0.1798], ["C", 0.1667, 0.3333, 0.1798], ["C", 0.3333, 0.6667, 0.1798], ["C", 0.3333, 0.1667, 0.1798], ["C", 0.5, 0.5, 0.1798], ["C", 0.6667, 0.8333, 0.1798], ["C", 0.5, 1.0, 0.1798], ["C", 0.6667, 0.3333, 0.1798], ["C", 0.8333, 0.6667, 0.1798], ["C", 0.8333, 0.1667, 0.1798], ["Si", 1.0, 0.5, 0.2215], ["Si", 0.1667, 0.8333, 0.2215], ["Si", 0.0, 0.0, 0.2215], ["Si", 0.1667, 0.3333, 0.2215], ["Si", 0.3333, 0.6667, 0.2215], ["Si", 0.3333, 0.1667, 0.2215], ["Si", 0.5, 0.5, 0.2215], ["Si", 0.6667, 0.8333, 0.2215], ["Si", 0.5, 1.0, 0.2215], ["Si", 0.6667, 0.3333, 0.2215], ["Si", 0.8333, 0.6667, 0.2215], ["Si", 0.8333, 0.1667, 0.2215], ["C", 0.1667, 0.6667, 0.2353], ["C", 0.3333, 0.0, 0.2353], ["C", 0.1667, 0.1667, 0.2353], ["C", 0.3333, 0.5, 0.2353], ["C", 0.5, 0.8333, 0.2353], ["C", 0.5, 0.3333, 0.2353], ["C", 0.6667, 0.6667, 0.2353], ["C", 0.8333, 0.0, 0.2353], ["C", 0.6667, 0.1667, 0.2353], ["C", 0.8333, 0.5, 0.2353], ["C", 0.0, 0.8333, 0.2353], ["C", 0.0, 0.3333, 0.2353], ["H", 0.1667, 0.6667, 0.2588], ["H", 0.3333, 0.0, 0.2588], ["H", 0.1667, 0.1667, 0.2588], ["H", 0.3333, 0.5, 0.2588], ["H", 0.5, 0.8333, 0.2588], ["H", 0.5, 0.3333, 0.2588], ["H", 0.6667, 0.6667, 0.2588], ["H", 0.8333, 0.0, 0.2588], ["H", 0.6667, 0.1667, 0.2588], ["H", 0.8333, 0.5, 0.2588], ["H", 0.0, 0.8333, 0.2588], ["H", 0.0, 0.3333, 0.2588], ["O", 0.4423, 0.5884, 0.7478], ["N", 0.0164, 0.5102, 0.6406], ["Si", 0.2065, 0.6046, 0.8519], ["O", 0.4929, 0.053, 0.7396], ["N", 0.964, 0.2369, 0.7995], ["Si", 0.7186, 0.4856, 0.7697], ["Sc", 0.9744, 0.3661, 0.7639], ["O", 0.9011, 0.1504, 0.8807], ["N", 0.2947, 0.4153, 0.6884], ["O", 0.375, 0.9807, 0.6914], ["Si", 0.0257, 0.1674, 0.9492], ["N", 0.8975, 0.5262, 0.7745], ["O", 0.5966, 0.3215, 0.7607], ["O", 0.2316, 0.9323, 0.8497], ["Si", 0.1469, 0.3832, 0.7108], ["Si", 0.0231, 0.1035, 0.8837], ["Sc", 0.1627, 0.2872, 0.8182], ["Sc", 0.6652, 0.4821, 0.6695], ["O", 0.8674, 0.165, 0.9605], ["O", 0.1447, 0.314, 0.6372], ["N", 0.3287, 0.683, 0.6431], ["O", 0.7324, 0.0293, 0.8369], ["N", 0.615, 0.0607, 0.8902], ["O", 0.3496, 0.1412, 0.9641], ["O", 0.9903, 0.2586, 0.6926], ["N", 0.3446, 0.2864, 0.7932], ["Sc", 0.083, 0.9349, 0.9242], ["N", 0.1685, 0.2943, 0.7403], ["Si", 0.7518, 0.1266, 0.8654], ["N", 0.0911, 0.5001, 0.7242], ["O", 0.228, 0.0744, 0.7503], ["N", 0.3988, 0.0527, 0.7952], ["Si", 0.1288, 0.1227, 0.7303], ["O", 0.8209, 0.939, 0.7953], ["Sc", 0.0333, 0.1445, 0.6616], ["O", 0.9671, 0.9586, 0.6371], ["Si", 0.3364, 0.2714, 0.6796], ["O", 0.6885, 0.3306, 0.9639], ["O", 0.6654, 0.8271, 0.6391], ["Si", 0.0091, 0.5812, 0.7059], ["O", 0.4401, 0.7685, 0.7077], ["Sc", 0.804, 0.7835, 0.7266], ["O", 0.6873, 0.5808, 0.7463], ["Si", 0.0929, 0.9584, 0.846], ["Sc", 0.1661, 0.6906, 0.9258], ["Sc", 0.3984, 0.9182, 0.8808], ["N", 0.1782, 0.1181, 0.6942], ["O", 0.6739, 0.8615, 0.7366], ["N", 0.0844, 0.1468, 0.9177], ["O", 0.0982, 0.6257, 0.8281], ["Si", 0.5055, 0.0071, 0.7733], ["N", 0.2869, 0.9605, 0.9137], ["O", 0.848, 0.1618, 0.6375], ["Si", 0.9971, 0.6969, 0.7614], ["Si", 0.7944, 0.8154, 0.658], ["O", 0.802, 0.6736, 0.9654], ["O", 0.5429, 0.2898, 0.856], ["O", 0.3348, 0.6804, 0.9651], ["Sc", 0.3026, 0.8423, 0.7267], ["O", 0.1271, 0.1472, 0.8538], ["O", 0.6906, 0.6538, 0.9152], ["O", 0.8509, 0.9428, 0.6836], ["O", 0.6893, 0.1269, 0.6899], ["Sc", 0.519, 0.2843, 0.8128], ["Si", 0.9367, 0.8867, 0.8004], ["Sc", 0.6777, 0.1737, 0.9287], ["Si", 0.6996, 0.3558, 0.8716], ["O", 0.8408, 0.4644, 0.6935], ["N", 0.4917, 0.9822, 0.961], ["N", 0.7317, 0.3571, 0.9078], ["O", 0.7942, 0.5293, 0.8621], ["O", 0.8218, 0.6871, 0.6397], ["N", 0.4267, 0.8248, 0.7669], ["Si", 0.2689, 0.1039, 0.7856], ["Si", 0.1623, 0.6673, 0.6525], ["O", 0.6926, 0.3458, 0.6401], ["N", 0.5019, 0.334, 0.6975], ["N", 0.114, 0.0155, 0.8064], ["N", 0.1422, 0.7182, 0.6865], ["O", 0.0043, 0.0139, 0.9653], ["Si", 0.8051, 0.0811, 0.8041], ["Sc", 0.2665, 0.8312, 0.8123], ["O", 0.9574, 0.0086, 0.7348], ["O", 0.499, 0.0132, 0.6368], ["O", 0.81, 0.2383, 0.74], ["N", 0.9304, 0.7933, 0.832], ["Sc", 0.437, 0.606, 0.6707], ["N", 0.1773, 0.8467, 0.9628], ["Si", 0.6543, 0.6656, 0.9486], ["O", 0.5111, 0.5075, 0.6408], ["Sc", 0.4183, 0.3983, 0.7467], ["O", 0.1516, 0.3123, 0.9654], ["O", 0.9721, 0.6943, 0.726], ["O", 0.4115, 0.7859, 0.9158], ["Sc", 0.8424, 0.7152, 0.882], ["O", 0.217, 0.4663, 0.8414], ["Sc", 0.8544, 0.3183, 0.6629], ["Si", 0.3332, 0.9895, 0.9494], ["O", 0.0026, 0.5257, 0.9611], ["O", 0.9181, 0.791, 0.7706], ["O", 0.6681, 0.0779, 0.7864], ["Sc", 0.8244, 0.5126, 0.9374], ["O", 0.7846, 0.2864, 0.853], ["N", 0.9972, 0.9301, 0.8815], ["O", 0.3543, 0.7664, 0.8455], ["O", 0.1642, 0.8146, 0.6354], ["Sc", 0.6213, 0.2373, 0.7199], ["Sc", 0.892, 0.5833, 0.8234], ["Sc", 0.2204, 0.973, 0.6681], ["O", 0.6932, 0.6832, 0.6844], ["Sc", 0.8171, 0.0818, 0.7184], ["O", 0.1646, 0.7838, 0.7691], ["Sc", 0.5218, 0.9457, 0.6733], ["Si", 0.4985, 0.7569, 0.7427], ["N", 0.6295, 0.807, 0.9606], ["Si", 0.4775, 0.8164, 0.9482], ["O", 0.1625, 0.6144, 0.8859], ["O", 0.5219, 0.5176, 0.9636], ["O", 0.6814, 0.4925, 0.8046], ["O", 0.9752, 0.7016, 0.9148], ["N", 0.314, 0.1748, 0.6453]]}, "definitions": "The barrier for holes is the channel's valence edge less the insulator's, and that for electrons is the insulator's conduction edge less the channel's. By our own rule, the glass's valence edge passes over one filled level for every 20 anions, which in oxides usually puts it 0.2 to 0.7 eV under the highest, and with nitrogen can put it further. Its conduction edge passes over up to as many empty levels that are spread over fewer than ten atoms.", "run_times": ["r²SCAN and HSE06 on the channel's crystal (8 atoms): 8 s on 16 vCPUs (Intel Xeon).", "melt, quench and vibrations of the glass with PET-MAD, 6 runs (116 atoms): 2,148 to 4,333 s each on 4 vCPUs (AMD EPYC).", "r²SCAN relaxation of the glass in the DFT code, 6 runs (116 atoms): 137 to 401 s each on 16 vCPUs (AMD EPYC, Intel Xeon).", "levels of the glass in the DFT code, once with HSE06 and twice with dielectric-dependent PBE0, 6 runs (116 atoms): 233 to 393 s each on 16 vCPUs (AMD EPYC, Intel Xeon).", "melt and quench of the insulator on the channel with PET-MAD, 10 runs (289 atoms): 1,191 to 6,418 s each on 16 vCPUs (AMD EPYC, Intel Xeon).", "r²SCAN relaxation of the stack in the DFT code, 10 runs (385 atoms): 207 to 431 s each on 16 vCPUs (Intel Xeon)."]}